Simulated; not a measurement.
{"formula": "HfGeTe3", "space_group": "Pnma", "property": "orbital make-up of the electronic states", "method": {"name": "r²SCAN+rVV10, with Löwdin's projections of the states", "program": "our DFT code", "known_error": "In our tests on 61 crystals, our DFT code and VASP agreed within 0.05 eV on a centre and 1 point on a share nine times in ten, but another choice of orbitals often changes a share by 10 to 60% of itself, and typically moves a centre by 0.1 eV, or by 0.3 for an early metal's d and 0.7 for a metal's p."}, "notes": ["Our DFT code projects the states on free atoms' orbitals, made orthogonal by Löwdin's method, and our own script averages over energy, so counts and shares are approximate.", "A shell's centre is the mean energy of the middle 80% of its filled states, over all its element's atoms, and its marks are the means around their 10% and 90% points. Its count includes its share of the bonds, so a formally empty shell has one too.", "Energies are from the valence-band top, and states are counted down to −17 eV. A shell may have gaps between its marks, so its centre is a mean and needn't be a level. Weight in a distant band can pull a mark far out, and the centre too.", "The shares of the highest filled and the lowest empty state are means over any states that are degenerate with them. Those within 0.3 eV can differ, since a flatter band nearby can outweigh that state.", "The rest of the states lies in shells that aren't named, such as most elements' outer s, or in no orbital, as between the atoms. Most metals' empty p shells aren't projected on, so their neighbours' counts and shares take in part of that weight.", "These states are calculated without spin–orbit coupling, which would split Hf 5d and Te 5p, and could mix or swap the make-up of the band edges.", "The remaining notes are on the crystal's structure and ground state.", "The ground state's band edges weren't searched for again with spin–orbit coupling, so its gap with that may be too wide. The ground state's two gaps alone don't show whether spin–orbit coupling has inverted the bands.", "With spin–orbit coupling a gap in r²SCAN+rVV10 is usually too narrow, unless the bands are inverted, so it needn't be nearer the real one than the gap without."], "caution": "The crystal's structure or ground state is in some doubt; see the notes after the results.", "structure": {"cell": {"a": 10.42, "b": 4.002, "c": 15.173}, "sites": [["Hf", "4c", 0.1562, 0.25, 0.0441], ["Ge", "4c", 0.0696, 0.25, 0.646], ["Te", "4c", 0.0119, 0.25, 0.8828], ["Te", "4c", 0.1698, 0.25, 0.4763], ["Te", "4c", 0.2779, 0.25, 0.2135]], "relaxed_in": "r²SCAN+rVV10", "starting_structure": "a calculated one from the Alexandria database"}, "values": {"filled_shells": {"Hf 5d": {"electrons_per_atom": 2.8, "centre_eV": null, "lower_mark_eV": null, "upper_mark_eV": -1.4}, "Ge 4s": {"electrons_per_atom": 1.9, "centre_eV": -7.44, "lower_mark_eV": -11.8, "upper_mark_eV": -1.8}, "Ge 4p": {"electrons_per_atom": 2.1, "centre_eV": null, "lower_mark_eV": null, "upper_mark_eV": -1.4}, "Te 5s": {"electrons_per_atom": 1.8, "centre_eV": -11.25, "lower_mark_eV": -12.4, "upper_mark_eV": -7.3}, "Te 5p": {"electrons_per_atom": 4.3, "centre_eV": -2.81, "lower_mark_eV": -5.0, "upper_mark_eV": -1.1}}, "shares_within_0.3_eV_of_the_valence_band_top_percent": {"Te 5p": 76, "Hf 5d": 8, "Ge 4p": 7, "Ge 4s": 6, "Te 5s": 1, "the rest": 2}, "shares_within_0.3_eV_of_the_conduction_band_bottom_percent": {"Hf 5d": 68, "Te 5p": 20, "Te 5s": 2, "Ge 4p": 2, "Ge 4s": 1, "the rest": 7}, "shares_of_the_highest_filled_state_percent": {"Te 5p": 78, "Ge 4p": 13, "Ge 4s": 3, "Hf 5d": 3, "Te 5s": 1, "the rest": 2}, "shares_of_the_lowest_empty_state_percent": {"Hf 5d": 70, "Te 5p": 15, "Ge 4s": 2, "Ge 4p": 2, "Te 5s": 1, "the rest": 10}}, "ground_state": {"method": "r²SCAN+rVV10", "program": "our DFT code", "energy_above_hull_meV_per_atom": 40, "magnetic_order": "none"}, "notes_on_the_results": {"notes": ["Part of Hf 5d lies far down, among the s bands, which pull its lower mark down to −9.0 eV, and can pull its centre too, which comes out at −3.21 eV, so neither is given as a value.", "Part of Ge 4p lies far down, among the s bands, which pull its lower mark down to −10.1 eV, and can pull its centre too, which comes out at −3.57 eV, so neither is given as a value.", "The remaining notes are on the crystal's structure and ground state.", "In r²SCAN+rVV10, a gap as narrow as this crystal's is often half the real one, or less."]}, "run_times": {"this_property": ["Our DFT code, r²SCAN+rVV10 single point with density of states (20 atoms, 63 k-points, 336-point k-mesh for the density of states): 82 s on 16 vCPUs (AMD EPYC)."]}}